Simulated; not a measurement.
{"formula": "C17H15ClN2O5", "space_group": "P-1", "property": "orbital make-up of the electronic states", "method": {"name": "r²SCAN+rVV10, with Löwdin's projections of the states", "program": "our DFT code", "known_error": "In our tests on 61 crystals, our DFT code and VASP agreed within 0.05 eV on a centre and 1 point on a share nine times in ten, but another choice of orbitals often changes a share by 10 to 60% of itself, and typically moves a centre by 0.1 eV, or by 0.3 for an early metal's d and 0.7 for a metal's p."}, "notes": ["Our DFT code projects the states on free atoms' orbitals, made orthogonal by Löwdin's method, and our own script averages over energy, so counts and shares are approximate.", "A shell's centre is the mean energy of the middle 80% of its filled states, over all its element's atoms, and its marks are the means around their 10% and 90% points. Its count includes its share of the bonds, so a formally empty shell has one too.", "What a shell has below the lowest energy that is counted, as in the 2s bands of N, O and F, is left out, so its count can be short.", "Energies are from the valence-band top, and states are counted down to −12 eV. A shell may have gaps between its marks, so its centre is a mean and needn't be a level. Weight in a distant band can pull a mark far out, and the centre too.", "The shares of the highest filled and the lowest empty state are means over any states that are degenerate with them. Those within 0.3 eV can differ, since a flatter band nearby can outweigh that state.", "The rest of the states lies in shells that aren't named, such as most elements' outer s, or in no orbital, as between the atoms."], "caution": "The crystal's structure or ground state is in some doubt; see the notes after the results.", "values": {"filled_shells": {"C 2p": {"electrons_per_atom": 2.7, "centre_eV": -5.36, "lower_mark_eV": -9.5, "upper_mark_eV": -1.5}, "H 1s": {"electrons_per_atom": 0.7, "centre_eV": -5.71, "lower_mark_eV": -9.7, "upper_mark_eV": -3.2}, "O 2p": {"electrons_per_atom": 4.3, "centre_eV": -4.73, "lower_mark_eV": -9.1, "upper_mark_eV": -1.9}, "N 2p": {"electrons_per_atom": 2.6, "centre_eV": -5.53, "lower_mark_eV": -9.7, "upper_mark_eV": -1.2}, "Cl 3p": {"electrons_per_atom": 5.1, "centre_eV": -3.46, "lower_mark_eV": -6.6, "upper_mark_eV": -1.8}}, "shares_within_0.3_eV_of_the_valence_band_top_percent": {"C 2p": 82, "N 2p": 6, "Cl 3p": 4, "H 1s": 4, "O 2p": 3, "the rest": 1}, "shares_within_0.3_eV_of_the_conduction_band_bottom_percent": {"O 2p": 49, "N 2p": 36, "C 2p": 11, "H 1s": 1, "the rest": 4}, "shares_of_the_highest_filled_state_percent": {"C 2p": 82, "N 2p": 6, "Cl 3p": 5, "H 1s": 4, "O 2p": 2, "the rest": 1}, "shares_of_the_lowest_empty_state_percent": {"O 2p": 47, "N 2p": 35, "C 2p": 13, "H 1s": 1, "the rest": 4}}, "structure": {"cell": {"a": 6.984, "b": 7.641, "c": 15.925, "alpha": 84.17, "beta": 83.4, "gamma": 66.06}, "sites": [["C", "2i", 0.0648, 0.4158, 0.171], ["C", "2i", 0.065, 0.7145, 0.3366], ["C", "2i", 0.0718, 0.2372, 0.2042], ["C", "2i", 0.0928, 0.509, 0.6131], ["C", "2i", 0.1014, 0.9779, 0.7248], ["C", "2i", 0.0963, 0.3548, 0.415], ["C", "2i", 0.106, 0.798, 0.7661], ["C", "2i", 0.1106, 0.3332, 0.6516], ["C", "2i", 0.1127, 0.1624, 0.4519], ["C", "2i", 0.1356, 0.4353, 0.8332], ["C", "2i", 0.2356, 0.1646, 0.9304], ["C", "2i", 0.2541, 0.5834, 0.367], ["C", "2i", 0.2597, 0.9609, 0.9392], ["C", "2i", 0.2665, 0.4086, 0.4055], ["C", "2i", 0.2661, 0.5726, 0.087], ["C", "2i", 0.3019, 0.6457, 0.7739], ["C", "2i", 0.3156, 0.4672, 0.8071], ["H", "2i", 0.0415, 0.8438, 0.5405], ["H", "2i", 0.1123, 0.9522, 0.9282], ["H", "2i", 0.1778, 0.1303, 0.5135], ["H", "2i", 0.1808, 0.5792, 0.0326], ["H", "2i", 0.2168, 0.0498, 0.4106], ["H", "2i", 0.2288, 0.5456, 0.6049], ["H", "2i", 0.2563, 0.9823, 0.7116], ["H", "2i", 0.2107, 0.7112, 0.1145], ["H", "2i", 0.2606, 0.235, 0.6734], ["H", "2i", 0.3093, 0.9002, 1.0016], ["H", "2i", 0.3889, 0.6213, 0.36], ["H", "2i", 0.3783, 0.8802, 0.8909], ["H", "2i", 0.4331, 0.5242, 0.0675], ["H", "2i", 0.4431, 0.6685, 0.7517], ["H", "2i", 0.4659, 0.3463, 0.8103], ["O", "2i", 0.1532, 0.2498, 0.855], ["O", "2i", 0.2503, 0.4289, 0.1497], ["O", "2i", 0.2754, 0.2505, 0.9803], ["O", "2i", 0.3285, 0.9685, 0.1477], ["O", "2i", 0.3996, 0.0777, 0.2551], ["N", "2i", 0.0691, 0.8845, 0.2962], ["N", "2i", 0.2819, 0.0809, 0.2034], ["Cl", "2i", 0.4962, 0.7499, 0.5563]], "relaxed_in": "r²SCAN+rVV10", "starting_structure": "a measured one from the Crystallography Open Database"}, "ground_state": {"method": "r²SCAN+rVV10", "program": "our DFT code", "energy_above_hull_meV_per_atom": 360, "magnetic_order": "none"}, "notes_on_the_results": {"notes": ["The remaining notes are on the crystal's structure and ground state.", "Its volume ends 9% smaller and its cell's c ends 8% shorter than in the measured structure from which it began. The calculation leaves out thermal and zero-point expansion.", "In our tests on crystals of molecules, so narrow a gap in r²SCAN+rVV10 was typically 25 to 40% narrower than HSE06's, which may itself be too narrow."]}, "run_times": {"this_property": ["Our DFT code, r²SCAN+rVV10 single point with density of states (80 atoms, 48 k-points, 288-point k-mesh for the density of states): 3.2 min on 16 vCPUs (AMD EPYC)."]}}